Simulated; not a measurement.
{"formula": "Ba2MgSbAs", "space_group": "Cmc2_1", "property": "Raman spectrum", "method": {"name": "harmonic modes at Γ, from force constants by displacements in r²SCAN+rVV10, and Born charges and Raman tensors by perturbation theory in r²SCAN, with Placzek's formula for a powder's areas at 532 nm and 300 K, off resonance", "program": "The DFT code, with our own scripts for the modes, their symmetries and their areas", "known_error": "In our tests on 40 insulators, half of 110 measured Raman lines were met within 1.4%, and nine in ten within 7%; the line of largest area was the one that is measured strongest in 8 of 10 crystals (whose spectra we took from memory), and no efficiency was set against a measured one."}, "notes": ["Strongest means of largest area. Widths aren't calculated, and a narrow line may stand taller.", "Only a few kinds of bond are examined in naming a mode's motion, so it may also stretch others.", "Stability away from Γ wasn't calculated.", "The values leave out spin–orbit coupling.", "The remaining notes are on the crystal's structure and ground state.", "Without spin–orbit coupling, a narrow gap in r²SCAN+rVV10 of a compound of Sb, Te, Hg or Tl can be too wide as well as too narrow.", "With spin–orbit coupling a gap in r²SCAN+rVV10 is usually too narrow, so it needn't be nearer the real one than the gap without."], "caution": "Some of these results are doubtful; see the notes after them.", "values": {"lines_allowed_by_symmetry": 27, "strongest_line_cm-1": 70, "strongest_line_percent_of_area": 21, "strongest_line_efficiency_1e-9_per_cm_per_sr": 940, "total_efficiency_1e-9_per_cm_per_sr": 4400, "lines": [{"frequency_cm-1": 53, "symmetry": "A2", "area_percent_of_strongest": 14, "kinetic_energy_and_motion": "Ba 83%, Sb 16%"}, {"frequency_cm-1": 56, "symmetry": "B1", "area_percent_of_strongest": 7, "kinetic_energy_and_motion": "Ba 90%"}, {"frequency_cm-1": 58, "symmetry": "B2", "area_percent_of_strongest": 3, "kinetic_energy_and_motion": "Ba 57%, Sb 34%"}, {"frequency_cm-1": 65, "symmetry": "A1", "area_percent_of_strongest": 4, "kinetic_energy_and_motion": "Ba 60%, Sb 26%"}, {"frequency_cm-1": 67, "symmetry": "A1", "area_percent_of_strongest": 37, "kinetic_energy_and_motion": "Ba 74%, Sb 22%"}, {"frequency_cm-1": 70, "symmetry": "A1", "area_percent_of_strongest": 100, "kinetic_energy_and_motion": "Ba 81%"}, {"frequency_cm-1": 76, "symmetry": "A2", "area_percent_of_strongest": 57, "kinetic_energy_and_motion": "Ba 84%"}, {"frequency_cm-1": 88, "symmetry": "B2", "area_percent_of_strongest": 16, "kinetic_energy_and_motion": "Sb 53%, Ba 44%"}, {"frequency_cm-1": 93, "symmetry": "A2", "area_percent_of_strongest": 19, "kinetic_energy_and_motion": "Sb 64%, Ba 31%"}, {"frequency_cm-1": 94, "symmetry": "B2", "area_percent_of_strongest": 8, "kinetic_energy_and_motion": "Ba 70%, As 26%"}, {"frequency_cm-1": 98, "symmetry": "B1", "area_percent_of_strongest": 13, "kinetic_energy_and_motion": "Sb 67%, Ba 27%"}, {"frequency_cm-1": 100, "symmetry": "B2", "area_percent_of_strongest": 10, "kinetic_energy_and_motion": "Ba 82%"}, {"frequency_cm-1": 101, "symmetry": "A1", "area_percent_of_strongest": 45, "kinetic_energy_and_motion": "Sb 50%, Ba 47%"}, {"frequency_cm-1": 114, "symmetry": "A1", "area_percent_of_strongest": 56, "kinetic_energy_and_motion": "As 44%, Ba 33%, Mg 20%"}, {"frequency_cm-1": 119, "symmetry": "A1", "area_percent_of_strongest": 5, "kinetic_energy_and_motion": "Ba 42%, Sb 38%"}, {"frequency_cm-1": 122, "symmetry": "A2", "area_percent_of_strongest": 2, "kinetic_energy_and_motion": "As 98%"}, {"frequency_cm-1": 124, "symmetry": "A1", "area_percent_of_strongest": 21, "kinetic_energy_and_motion": "As 75%, Sb 21%"}, {"frequency_cm-1": 126, "symmetry": "B2", "area_percent_of_strongest": 5, "kinetic_energy_and_motion": "Sb 57%, Ba 29%"}, {"frequency_cm-1": 127, "symmetry": "B1", "area_percent_of_strongest": 4, "kinetic_energy_and_motion": "As 74%, Ba 26%"}, {"frequency_cm-1": 129, "symmetry": "B2", "area_percent_of_strongest": 1, "kinetic_energy_and_motion": "As 49%, Ba 36%"}, {"frequency_cm-1": 148, "symmetry": "B2", "area_percent_of_strongest": 5, "kinetic_energy_and_motion": "As 81%"}, {"frequency_cm-1": 153, "symmetry": "A1", "area_percent_of_strongest": 8, "kinetic_energy_and_motion": "Mg 64%, As 26%; stretches Mg–As"}, {"frequency_cm-1": 184, "symmetry": "B2", "area_percent_of_strongest": 14, "kinetic_energy_and_motion": "Mg 72%; stretches Mg–As"}, {"frequency_cm-1": 232, "symmetry": "B2", "area_percent_of_strongest": 3, "kinetic_energy_and_motion": "Mg 94%; stretches Mg–As and Mg–Sb"}, {"frequency_cm-1": 242, "symmetry": "A1", "area_percent_of_strongest": 7, "kinetic_energy_and_motion": "Mg 89%; stretches Mg–As and Mg–Sb"}, {"frequency_cm-1": 252, "symmetry": "B1", "area_percent_of_strongest": "<1", "kinetic_energy_and_motion": "Mg 91%; stretches Mg–Sb"}, {"frequency_cm-1": 254, "symmetry": "A2", "area_percent_of_strongest": 3, "kinetic_energy_and_motion": "Mg 92%; stretches Mg–Sb"}], "optical_modes_by_where_symmetry_allows_them": {"Raman": "5A2", "Raman and infrared": "9A1 + 4B1 + 9B2"}, "mean_electronic_permittivity": 8.43}, "structure": {"cell": {"a": 4.781, "b": 18.314, "c": 7.948}, "sites": [["Ba", "4a", 0, 0.0312, 0], ["Ba", "4a", 0, 0.1958, 0.2936], ["Mg", "4a", 0, 0.4087, 0.1375], ["Sb", "4a", 0, 0.1695, 0.723], ["As", "4a", 0, 0.4449, 0.7957]], "relaxed_in": "r²SCAN+rVV10", "starting_structure": "a calculated one from the Open Quantum Materials Database"}, "ground_state": {"method": "r²SCAN+rVV10", "program": "dft", "energy_above_hull_meV_per_atom": 30, "magnetic_order": "none"}, "notes_on_the_results": {"notes": ["In the vibration at 70 cm⁻¹, with the largest move of an atom taken as 0.1 Å, the first-order changes of length include +0.02 to +0.03 Å for Mg–As (2.80 to 2.96 Å long), +0.02 Å for Mg–Sb (2.87 Å long), −0.02 to +0.02 Å for Ba–As (3.29 to 3.52 Å long, and changing most at 3.52) and −0.07 to 0.00 Å for Ba–Sb (3.36 to 3.48 Å long, and changing most at 3.45).", "For the three strongest lines, the sites with at least 15% of the kinetic energy are: Ba2 (48%) and Ba1 (33%) in the A1 line at 70 cm⁻¹; Ba1 (83%) in the A2 line at 76 cm⁻¹; As (44%), Ba1 (27%) and Mg (20%) in the A1 line at 114 cm⁻¹. An element's sites are numbered in the structure's order.", "With a least direct gap of only 1.41 eV in r²SCAN+rVV10, the Raman strengths are rough, and in our test a gap of 1.2 eV gave ZnO the wrong strongest line. They grow fast as a gap narrows, so any error in the gap shows in them, and a laser of 2.33 eV that is near the real gap, or above it, gives other strengths, by resonance.", "Polar modes are given at their transverse frequencies, with only the Raman area that is scattered within about 15 cm⁻¹ of those. Their longitudinal and oblique waves scatter at other frequencies, up to 269 cm⁻¹, and are left out of the lines, the total and the shares."]}, "run_times": {"this_property": ["r²SCAN+rVV10 finite-difference Γ-point phonons with their ground state (10 atoms, 60 k-points): 44 s on 16 vCPUs (AMD EPYC).", "r²SCAN DFPT permittivity and Born charges with their ground state (10 atoms, 60 k-points, 270-point k-mesh for the density and further k-points of its own for the field's response): 88 s on 16 vCPUs (AMD EPYC).", "r²SCAN DFPT Raman tensors and χ⁽²⁾ with their ground state (10 atoms, 75 k-points, 320-point k-mesh for the density and further k-points of its own for the field's response): 16 min on 16 vCPUs (Intel Xeon).", "Together these used 4.9 vCPU-hours."]}}